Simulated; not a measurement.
{"formula": "InSnCl3", "space_group": "R-3", "property": "effective masses", "method": {"name": "r²SCAN+rVV10 without spin–orbit coupling or phonons, as the bare bands' conductivity masses, averaged over each edge's carriers at 300 K", "program": "The DFT code and BoltzTraP2 26.3.1", "known_error": "We have no test on bands as narrow as its holes', whose masses depend strongly on the functional, and whose real carriers often hop as small polarons, while in our tests the electrons' masses of 12 semiconductors were 8% off HSE06's."}, "notes": ["A carrier's mass is the harmonic mean over directions.", "The distance to the next band is the least at one k-point, among the states within 0.1 eV of the edge.", "Spin–orbit coupling on its heavy atoms can change the masses markedly.", "Coordinates of k are in the reciprocal axes of the conventional cell.", "The remaining notes are on the crystal's structure and ground state.", "The gap of a halide in r²SCAN+rVV10 is typically 25 to 35% too narrow, by our tests."], "caution": "The crystal's structure or ground state is in some doubt; see the notes after the results.", "values": {"electron_mass_mₑ": 0.97, "electron_masses_by_direction_mₑ": {"in the ab plane": 1.1, "along c": 0.74}, "electron_density_of_states_mass_mₑ": 3.3, "effective_density_of_conduction_states_at_300_K_per_cm3": 1.5e+20, "conduction_bottom_at": "near k = (0.08, 0.54, 0.51)", "distance_to_the_next_conduction_band_eV": 0.13, "hole_mass_mₑ": 8.4, "hole_masses_by_direction_mₑ": {"in the ab plane": 8.0, "along c": 9.3}, "hole_density_of_states_mass_mₑ": 15, "effective_density_of_valence_states_at_300_K_per_cm3": 1.4e+21, "valence_top_at": "near k = (0, 0.33, 0.24)", "distance_to_the_next_valence_band_eV": 0.62}, "structure": {"cell": {"a": 8.148, "c": 15.81}, "sites": [["In", "6c", 0, 0, 0.1074], ["Sn", "6c", 0, 0, 0.3553], ["Cl", "18f", 0.001, 0.2497, 0.2528]], "relaxed_in": "r²SCAN+rVV10", "starting_structure": "a calculated one from the Materials Project"}, "ground_state": {"method": "r²SCAN+rVV10", "program": "dft", "energy_above_hull_meV_per_atom": 60, "magnetic_order": "none"}, "notes_on_the_results": {"notes": ["The remaining notes are on the crystal's structure and ground state.", "The crystal's relaxation moved far from the starting structure.", "The crystal's strongest bonds, judged by their lengths, formed layers before its relaxation, and now form a three-dimensional network.", "Another structure of this formula, one from the Materials Project in space group Fmm2, lies 13 meV per atom below the crystal."]}, "run_times": {"this_property": ["r²SCAN+rVV10 single point with band energies, 2 runs (10 atoms, 50 k-points): 15 s (bands at 2 k-points) and 29 s (bands at 32 k-points) on 4 vCPUs (Intel Xeon).", "r²SCAN+rVV10 single point with band energies, 5 runs (10 atoms, 50 k-points): from 7 s (bands at 75 k-points) to 16 s (bands at 320 k-points) on 16 vCPUs (AMD EPYC), summing to 65 s.", "BoltzTraP2, band interpolation and Boltzmann transport (10 atoms, 3 bands, 573 irreducible k-points): 20 s on 4 vCPUs (AMD EPYC).", "Together these used 22 vCPU-minutes."]}}